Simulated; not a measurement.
{"formula": "WO2F", "space_group": "C2/c", "property": "band gap", "method": {"name": "HSE06, without phonons or spin–orbit coupling", "program": "dft", "known_error": "In our one test on a magnet of a 4d or 5d metal HSE06's gap was about 2 eV wider than the measured one, and in 44 magnetic insulators of 3d metals it missed by 0.7 eV on average."}, "notes": ["Those differ slightly, which adds to the error of any difference between the runs, and can by itself fail a check.", "Whether the gap is direct is judged in the zone of the magnetic cell, which is twice as large as the crystal's primitive cell and folds its bands.", "Spin–orbit coupling, which is left out, may change this gap.", "An atomic sphere holds only a third to three quarters of a 4d or 5d ion's spin.", "The remaining notes are on the crystal's structure and ground state.", "The gap in r²SCAN+U may be too narrow, but a U on Mo or W can also open a gap in a crystal that is really a metal.", "The magnetic orders were compared without spin–orbit coupling, which is strong on W, and can change which is lowest.", "r²SCAN+U can choose the wrong magnetic order, or give one to a crystal that really has none.", "A U can give moments to a compound with one d electron that really has none, as it does the metal SrVO₃, and VO₂, whose ions really pair."], "caution": "The crystal's structure or ground state is in some doubt; see the notes after the results.", "structure": {"cell": {"a": 9.743, "b": 5.394, "c": 5.4, "beta": 123.5}, "sites": [["W", "4c", 0.25, 0.25, 0], ["O", "8f", 0.2427, 0.0094, 0.7514], ["F", "4e", 0, 0.7282, 0.25]], "relaxed_in": "r²SCAN+U (U = 3 eV on W)", "starting_structure": "a calculated one from the Materials Project"}, "values": {"band_gap_eV": 0.17, "gap_type": "indirect", "least_direct_gap_eV": 1.35, "band_gap_with_spin_orbit_eV": null, "sizes_of_the_largest_moments_within_atomic_spheres_μB": {"W": 0.42}}, "ground_state": {"method": "r²SCAN+U", "program": "dft", "energy_above_hull_meV_per_atom": 60, "band_gap_eV": 0.51, "band_gap_with_spin_orbit_eV": 0.5, "magnetic_order": "antiferromagnetic"}, "notes_on_the_results": {"notes": ["HSE06 with spin–orbit coupling isn't set up here for magnets. The change that the coupling makes in r²SCAN+U would leave a gap of 0.16 eV, but what it does to this partly filled shell there needn't hold in HSE06.", "The remaining notes are on the crystal's structure and ground state.", "The crystal lies 60 meV per atom above another structure of this formula, one from the Materials Project in space group Imm2.", "The lowest calculated mixture of competing phases rests on the fitted energy of W, with which that metal's compounds are usually off by 0.1 eV for each of its atoms, and seldom by over 0.3. Alloys and other metal-rich compounds of W are left out in r²SCAN+U, and one of them might lower the mixture."]}, "run_times": {"this_property": ["HSE06 single point with band energies (16 atoms, 32 k-points, bands at 3 k-points, spin-polarised): 36 s on 16 vCPUs (AMD EPYC).", "PBEsol+U single point, 2 runs (16 atoms, 12 k-points, spin-polarised): 5 to 8 s each on 4 vCPUs (AMD EPYC).", "PBEsol+U search for the lowest filling of the orbitals (16 atoms, 12 k-points, spin-polarised, light settings): 12 s on 4 vCPUs (AMD EPYC).", "HSE06 single point with band energies (16 atoms, 32 k-points, bands at 3 k-points, spin-polarised): 2.8 min on 16 vCPUs (AMD EPYC).", "Together these used 56 vCPU-minutes."]}}